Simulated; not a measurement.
{"formula": "Mn2GeO4", "space_group": "Pnma", "property": "lattice thermal conductivity", "of": {"temperature_K": 600}, "method": {"name": "the phonons' Boltzmann equation with three-phonon, four-phonon and isotope scattering but none by spins, and wave-like tunnelling between branches, on forces from r²SCAN+U", "program": "The DFT code, phono3py 4.13 and FourPhonon 1.3, with our own scripts for the force constants", "known_error": "In our test of r²SCAN near 300 K on 7 crystals with such strongly damped phonons, it was typically a factor of 1.4 from the measured value, and mostly too low. None of those was a metal or a magnet, or held hydrogen."}, "notes": ["The crystal is taken as perfectly ordered, and any mixing of its elements on one kind of site, as in a solid solution, would usually lower the conductivity, and greatly if their masses differ widely.", "The conductivity is a mean over directions, for the perfect lattice as it is at 0 K, whether or not that survives to this temperature.", "The force constants were fitted to the forces in 50 randomly displaced supercells, with Born charges found by perturbation theory with PBEsol+U, on the crystal as relaxed in that, with a U of 3.9 eV on Mn.", "The forces are those of the antiferromagnetic state that was calculated, at 0 K. Heat that the spins carry is left out, and so is their scattering of phonons. That scattering would lower the lattice's part, above all where the spins are disordered. In our test at 300 K, MnF₂, MnO and MnTe, and NiO and Fe₂O₃ with a U, came out at 0.7 to 1.4 times their measured conductivities, but Cr₂O₃ at 3.4 times.", "The strongest bonds set the cubic forces' share, which says little of a loosely held atom.", "The carriers' medians are weighted by the heat that each mode carries, and that of the free path needn't be the product of the other two. These medians follow whichever modes still carry the heat, so more scattering can raise them.", "Branches are counted from the lowest at each wavevector.", "The phonons' mesh has 189 wavevectors, and a listed mode's share of the heat is that of all its equivalent wavevectors together. The modes nearest Γ also stand for the longer waves that the mesh misses, so their shares, and those of the lowest frequencies, depend on the mesh. The four-phonon rates are sampled at random, so the lifetime and share of a mode that is scattered mostly that way can be far off.", "Tunnelling between branches is in the conductivity, and is left out of the shares of the heat and of the medians.", "The grains' walls are taken to scatter every phonon. The values by axis within one grain have the bulk crystal's tunnelling.", "An element's sites are numbered in the order in which the structure lists them.", "The heat capacity and the diffusivity too are the vibrations' alone.", "Wavevectors q are in the reciprocal axes of the conventional cell.", "The remaining notes are on the crystal's structure and ground state.", "In our tests on oxides of divalent Mn or Ni, the gap in r²SCAN with a U was mostly too narrow, by up to 1.8 eV.", "r²SCAN+U can choose the wrong magnetic order, or give one to a crystal that really has none."], "caution": "Some of these results are doubtful; see the notes after them.", "structure": {"cell": {"a": 10.704, "b": 6.311, "c": 5.067}, "sites": [["Mn", "4a", 0, 0, 0], ["Mn", "4c", 0.2201, 0.25, 0.489], ["Ge", "4c", 0.4031, 0.25, 0.9341], ["O", "4c", 0.0537, 0.25, 0.7198], ["O", "4c", 0.4064, 0.25, 0.2775], ["O", "8d", 0.1652, 0.5295, 0.2743]], "relaxed_in": "r²SCAN+U (U = 1.7 eV on Mn)", "starting_structure": "a calculated one from the Materials Project"}, "values": {"conductivity_W_per_m_K": 2.1, "conductivity_by_axis_W_per_m_K": {"a": 1.3, "b": 2.4, "c": 2.5}, "isotopically_pure_conductivity_W_per_m_K": 2.1, "conductivity_in_100_nm_grains_W_per_m_K": 1.8, "conductivity_by_axis_within_one_100_nm_grain_W_per_m_K": {"a": 1.2, "b": 2.2, "c": 2.1}, "frequency_below_which_heat_is_carried_in_100_nm_grains_cm-1": {"50%": 69, "90%": 201}, "percent_of_heat_by_the_lowest_three_branches_in_100_nm_grains": 51, "lattice_thermal_diffusivity_mm2_per_s": 0.66, "isochoric_heat_capacity_MJ_per_m3_K": 3.15, "heat_carriers": {"median_free_path_nm": 10, "median_speed_km_per_s": 3.0, "median_lifetime_ps": 2.8, "percent_of_heat_capacity_that_carries_half_the_heat": 0.64}, "frequency_below_which_heat_is_carried_cm-1": {"50%": 59, "90%": 171}, "percent_of_heat_by_frequency_cm-1": {"0 to 50": 31, "50 to 100": 44, "100 to 150": 13, "150 to 200": 4, "200 to 250": 2, "250 to 300": 1, "300 to 350": 1, "350 to 400": 1, "over 400": 4}, "percent_of_heat_by_branch": {"1": 18, "2": 26, "3": 9, "4": 17, "5": 5, "6": 2, "7 to 84": 24}, "modes_that_carry_the_most_heat": [{"branch": 4, "at": "q = (0, 0, 1/9)", "equivalent_wavevectors": 2, "frequency_cm-1": 52, "speed_km_per_s": 7.0, "lifetime_ps": 13, "percent_of_heat": 8.7}, {"branch": 2, "at": "q = (0, 1/7, 1/9)", "equivalent_wavevectors": 4, "frequency_cm-1": 38, "speed_km_per_s": 3.5, "lifetime_ps": 20, "percent_of_heat": 6.0}, {"branch": 3, "at": "q = (0, 1/7, 0)", "equivalent_wavevectors": 2, "frequency_cm-1": 47, "speed_km_per_s": 6.1, "lifetime_ps": 7.3, "percent_of_heat": 3.7}, {"branch": 2, "at": "q = (1/3, 0, 1/9)", "equivalent_wavevectors": 4, "frequency_cm-1": 42, "speed_km_per_s": 3.2, "lifetime_ps": 8.1, "percent_of_heat": 2.6}, {"branch": 1, "at": "q = (1/3, 1/7, 1/9)", "equivalent_wavevectors": 8, "frequency_cm-1": 44, "speed_km_per_s": 2.9, "lifetime_ps": 5.3, "percent_of_heat": 2.4}, {"branch": 4, "at": "q = (0, 1/7, 1/9)", "equivalent_wavevectors": 4, "frequency_cm-1": 66, "speed_km_per_s": 6.1, "lifetime_ps": 2.5, "percent_of_heat": 2.4}, {"branch": 2, "at": "q = (1/3, 1/7, 1/9)", "equivalent_wavevectors": 8, "frequency_cm-1": 48, "speed_km_per_s": 3.0, "lifetime_ps": 4.7, "percent_of_heat": 2.2}, {"branch": 4, "at": "q = (1/3, 0, 0)", "equivalent_wavevectors": 2, "frequency_cm-1": 58, "speed_km_per_s": 4.7, "lifetime_ps": 4.2, "percent_of_heat": 2.0}], "heat_capacity_weighted_anharmonic_linewidth_percent_of_frequency": 7.3, "cubic_forces_at_classical_thermal_displacements_percent_of_harmonic": 23, "four_phonon_percent_of_heat_carrying_phonons_scattering": 18, "tunnelling_percent_of_conductivity": 30}, "ground_state": {"method": "r²SCAN+U", "program": "dft", "energy_above_hull_meV_per_atom": 0, "magnetic_order": "antiferromagnetic"}, "notes_on_the_results": {"notes": ["The conductivity would be 17% higher without four-phonon scattering, and unchanged in the relaxation-time approximation.", "Our own correction for the longest sound waves, which phono3py's mesh samples poorly, gives 11% of the conductivity.", "Tunnelling isn't calculated again for the mean values without four-phonon scattering, with one isotope of each element and in grains, but is held at 0.64 W/(m K).", "By the fitted force constants, the lowest optical mode at Γ is 43 cm⁻¹, moving the atoms mostly along b, with 60% of its kinetic energy on Mn (44% on Mn1 and 17% on Mn2), 22% on Ge and 18% on O; and the lowest mode of the waves that double the cell, at q = (1/2, 0, 0), is 36 cm⁻¹, moving the atoms mostly along b, with 47% of its kinetic energy on Mn (29% on Mn1 and 18% on Mn2), 29% on Ge and 24% on O (13% on O3). Under 40 cm⁻¹ the fit can be off by tens of cm⁻¹, and can hide a weak instability.", "At 600 K its phonons are strongly damped. Heat then also shifts their frequencies, which is left out, and can change the value by a third or more.", "A separate calculation of its harmonic spectrum, by frozen waves, found no imaginary mode at its own wavevectors."]}, "run_times": {"this_property": ["Drawing of randomly displaced supercells: 3 s on 4 vCPUs (Intel Xeon).", "r²SCAN+U single point, 3 runs (spin-polarised): from 5 s (140 atoms, 6 k-points) to 7 s (140 atoms, 12 k-points) on one H100 GPU, summing to 17 s.", "r²SCAN+U single point, 30 runs (spin-polarised): from 29 s (84 atoms, 2×2×2 k-mesh) to 4.5 min (140 atoms, 2×2×2 k-mesh) on 16 vCPUs, summing to 40 min.", "r²SCAN+U single point, 21 runs (spin-polarised): from 79 s (84 atoms, 8 k-points) to 6.7 min (112 atoms, 8 k-points) on 4 vCPUs, summing to 53 min.", "PBEsol+U single point (28 atoms, 36 k-points, spin-polarised): 43 s on 4 vCPUs (Intel Xeon Platinum 8259CL).", "PBEsol+U single point (28 atoms, 120 k-points, spin-polarised): 3 s on one H100 GPU.", "PBEsol+U relaxation (28 atoms, 36 k-points, spin-polarised, 5 steps): 18 s on 16 vCPUs (AMD EPYC).", "PBEsol+U single point with band energies (28 atoms, 120 k-points, bands at 85 k-points, spin-polarised): 4.2 min on 4 vCPUs (Intel Xeon Platinum 8488C).", "PBEsol+U single point with band energies (28 atoms, 120 k-points, bands at 20 k-points, spin-polarised): 37 s on 16 vCPUs (AMD EPYC).", "PBEsol+U DFPT permittivity and Born charges with their ground state (28 atoms, 48 k-points, 192-point k-mesh for the field's response in a reduced basis, spin-polarised): 4.1 min on one H100 GPU.", "phono3py and FourPhonon, phonon Boltzmann transport with three-phonon scattering and randomly sampled four-phonon processes, after a fit of force constants to given forces (28 atoms, 189 three-phonon q-points): 5.4 min on 16 vCPUs (Intel Xeon).", "Together these used 16 vCPU-hours and 4.4 min of an H100."]}}